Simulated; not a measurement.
{"material": "amorphous Al₀.₉Pr₀.₁O₁.₅ on GaN", "family": "amorphous insulators on GaN and silicon carbide", "design": {"channel": "GaN", "host": "Al", "guest": "Pr", "share": 0.1, "nitrogen": 0}, "what": "one cell of amorphous Al₀.₉Pr₀.₁O₁.₅", "formula": "Al43Pr5O72", "method": "Quenched from the melt with the learned potential PET-MAD, which also gave the vibrations, and relaxed with its cell in r²SCAN (our DFT code). The gap with vibrations is from one snapshot, so its difference from the gap at rest is noisy. A gap is at Γ. It passes over one filled level for every 20 anions, and up to as many empty ones that are spread over fewer than ten atoms. Our DFT code is version 0.2.0, and VASP is version 6.6.1, in our patched build r10. PET-MAD gives forces in two ways, as the gradient of its energy and by a quicker direct prediction, which needn't agree with it. This cell was quenched with the gradient, and the glasses in the method's own check against measurements with the direct forces. The optical permittivity is from r²SCAN in VASP.", "check_against_measurements": {"summary": "Barriers for holes were compared with 18 photoemission values from three groups, mostly of simple oxides on GaN. A change of insulator within one group's values was 0.63 eV off, against 1.03 eV for predicting no change, but among the metal oxides alone it was hardly better than predicting no change. Barriers for electrons failed the same check (1.6 eV off, no better than no change), and oxynitrides, the interface's own dipole and the other properties are unchecked.", "properties": {"barrier for holes": {"bar": "missed, with an error in a change of 0.63 eV, where 0.5 was allowed and predicting no change gives 1.03", "least_change_taken_as_resolved": "0.65 eV"}}, "failed": {"barrier for electrons": "an error in a change of 1.63 eV, against a bar of 0.50 and 1.60 for predicting no change"}}, "known_limit": "Against 12 measured cases on GaN and SiC, ten of this method's conduction edges were within about 0.8 eV, as often high as low. MgO's was about 3 eV too low, and that of an oxide of Al and Ti 1.5 eV too high. So a change in the barrier for electrons between insulators was no better than predicting none. Where our DFT code holds a lanthanide's 4f shell in the core, it uses pslibrary's PAW files with an added f projector. That projector was set by agreement with VASP, so a repeat in VASP isn't wholly independent.", "caveats": ["The learned potential treated Pr as La. DFT has Pr with its 4f shell in the core, so the edges leave out any 4f levels.", "By our own rule, a cell is partly crystallised if its cations' strongest Bragg peak is over half a perfect crystal's. Glassy ones have 0.15 to 0.4 of it, and some lie between.", "The hybrid's gaps of these glasses can miss those of real films by about 2 eV either way. Silica's is 9.9 eV against a measured 8.9 (Afanas'ev and Stesmans, 2000), and MgO's barriers on GaN are 2.3 eV for holes and 0.1 for electrons, against a measured 1.2 and 2.8 (Supardan and colleagues, 2019)."], "quench_ps": 13.8, "partly_crystallised": false, "density_g_cm3": 3.522, "optical_permittivity_zz": 2.913, "gap_ev": {"r2scan": 4.26, "hse06": 5.308, "dielectric_dependent_pbe0": 6.96, "dielectric_dependent_pbe0_with_vibrations": 6.944}, "cations": {"Al": {"anions_around": 4.465, "median_bond_angstrom": 1.801}, "Pr": {"anions_around": 7.4, "median_bond_angstrom": 2.507}}, "largest_force_left_ev_angstrom": 0.022, "structure_from_learned_potential": {"lattice_angstrom": [[11.3, 0.0, 0.0], [0.0, 11.3, 0.0], [0.0, 0.0, 11.3]], "sites_fractional": [["O", 0.5927, 0.242, 0.3762], ["O", 0.9307, 0.5549, 0.1861], ["O", 0.5455, 0.1292, 0.0344], ["O", 0.109, 0.9523, 0.5341], ["O", 0.868, 0.7284, 0.9177], ["O", 0.6748, 0.5245, 0.2168], ["O", 0.2934, 0.0127, 0.3799], ["Al", 0.0962, 0.7824, 0.5747], ["Pr", 0.0585, 0.569, 0.0279], ["O", 0.1665, 0.3572, 0.7777], ["O", 0.5568, 0.7708, 0.911], ["O", 0.0446, 0.0325, 0.2999], ["O", 0.6947, 0.7413, 0.0946], ["O", 0.3636, 0.7546, 0.767], ["Al", 0.5615, 0.5917, 0.3016], ["O", 0.4663, 0.6642, 0.204], ["Al", 0.5796, 0.7874, 0.4926], ["Al", 0.0538, 0.2746, 0.7006], ["Pr", 0.8536, 0.4645, 0.5946], ["Pr", 0.28, 0.4013, 0.2323], ["O", 0.5781, 0.1133, 0.5966], ["Al", 0.5164, 0.7059, 0.0562], ["Al", 0.6579, 0.4475, 0.0283], ["Al", 0.8735, 0.6908, 0.4225], ["Al", 0.187, 0.096, 0.2987], ["Pr", 0.5174, 0.0458, 0.3942], ["Al", 0.1262, 0.5169, 0.7414], ["O", 0.2093, 0.2177, 0.2015], ["O", 0.1564, 0.1847, 0.4399], ["Al", 0.4576, 0.1119, 0.6938], ["Al", 0.6491, 0.3683, 0.2869], ["Al", 0.8433, 0.5809, 0.8674], ["O", 0.2814, 0.1791, 0.9497], ["O", 0.8953, 0.9095, 0.1571], ["Al", 0.3104, 0.6629, 0.2216], ["Pr", 0.8519, 0.1609, 0.3089], ["Al", 0.5962, 0.9887, 0.0867], ["O", 0.4633, 0.2383, 0.7921], ["O", 0.7988, 0.1207, 0.1037], ["O", 0.2393, 0.0157, 0.1422], ["Al", 0.7217, 0.7247, 0.6845], ["O", 0.1367, 0.62, 0.6133], ["Al", 0.1857, 0.1371, 0.0684], ["O", 0.9218, 0.963, 0.9056], ["O", 0.2938, 0.595, 0.3579], ["Al", 0.789, 0.6161, 0.1611], ["O", 0.0175, 0.8486, 0.7037], ["O", 0.2933, 0.3812, 0.456], ["O", 0.0051, 0.7793, 0.4391], ["Al", 0.197, 0.0844, 0.553], ["Al", 0.9374, 0.4402, 0.2979], ["O", 0.7216, 0.1415, 0.8661], ["Al", 0.7621, 0.8521, 0.202], ["Al", 0.7136, 0.7944, 0.9363], ["O", 0.8145, 0.7003, 0.5656], ["O", 0.6634, 0.9205, 0.4987], ["O", 0.7416, 0.5855, 0.7547], ["O", 0.7941, 0.3677, 0.3566], ["Al", 0.9682, 0.2754, 0.0523], ["O", 0.1049, 0.7557, 0.9245], ["O", 0.2281, 0.5716, 0.8487], ["Al", 0.7032, 0.2127, 0.0179], ["Al", 0.4522, 0.6416, 0.698], ["O", 0.9178, 0.5438, 0.4225], ["O", 0.5151, 0.3587, 0.5863], ["O", 0.3887, 0.5731, 0.5717], ["O", 0.4731, 0.5117, 0.7875], ["Al", 0.3203, 0.8952, 0.1006], ["Al", 0.2573, 0.6223, 0.5035], ["O", 0.6429, 0.3579, 0.8955], ["O", 0.0312, 0.1271, 0.0436], ["O", 0.7361, 0.8462, 0.7827], ["O", 0.5693, 0.7311, 0.6421], ["O", 0.8361, 0.0316, 0.6948], ["Al", 0.4306, 0.4401, 0.4882], ["O", 0.3034, 0.8772, 0.9449], ["O", 0.3357, 0.0863, 0.6106], ["Al", 0.7552, 0.032, 0.5599], ["O", 0.5059, 0.451, 0.3462], ["Al", 0.4061, 0.5288, 0.9349], ["O", 0.9812, 0.5372, 0.8052], ["O", 0.617, 0.6615, 0.4201], ["Al", 0.9806, 0.9987, 0.6381], ["O", 0.1015, 0.3527, 0.0112], ["O", 0.2788, 0.8126, 0.2333], ["O", 0.8048, 0.7296, 0.2872], ["Al", 0.5519, 0.3702, 0.7537], ["O", 0.6559, 0.9661, 0.2325], ["Al", 0.7761, 0.9968, 0.837], ["O", 0.8963, 0.9928, 0.491], ["O", 0.4554, 0.8484, 0.4239], ["Al", 0.2282, 0.3315, 0.9201], ["O", 0.7678, 0.1763, 0.5018], ["Al", 0.779, 0.28, 0.816], ["O", 0.2147, 0.5725, 0.1434], ["O", 0.0603, 0.3785, 0.5826], ["O", 0.7036, 0.9441, 0.981], ["O", 0.9109, 0.3018, 0.739], ["O", 0.9395, 0.3078, 0.1992], ["O", 0.3451, 0.4003, 0.9914], ["O", 0.6557, 0.3226, 0.13], ["Al", 0.1449, 0.3401, 0.4588], ["Al", 0.3082, 0.8579, 0.385], ["Al", 0.2566, 0.7273, 0.8904], ["Al", 0.9832, 0.8247, 0.8597], ["O", 0.3642, 0.6716, 0.9974], ["Al", 0.4385, 0.1483, 0.9201], ["O", 0.7879, 0.537, 0.0074], ["O", 0.477, 0.8867, 0.0955], ["Al", 0.9111, 0.0203, 0.0538], ["O", 0.8431, 0.2995, 0.965], ["O", 0.0914, 0.4092, 0.3335], ["O", 0.2379, 0.7774, 0.4984], ["Al", 0.635, 0.2546, 0.542], ["Al", 0.0095, 0.932, 0.4072], ["O", 0.5427, 0.5492, 0.0154], ["O", 0.0805, 0.1247, 0.6654], ["Al", 0.4379, 0.8644, 0.8594], ["O", 0.6949, 0.3268, 0.6825], ["O", 0.4613, 0.0162, 0.8236]]}, "structure_after_r2scan": {"lattice_angstrom": [[11.143, 0.185, 0.176], [0.185, 11.488, -0.149], [0.176, -0.149, 11.119]], "sites_fractional": [["O", 0.6016, 0.2349, 0.3766], ["O", 0.9278, 0.5477, 0.1832], ["O", 0.5375, 0.1284, 0.0446], ["O", 0.1124, 0.9519, 0.5288], ["O", 0.8651, 0.7304, 0.9138], ["O", 0.6744, 0.523, 0.2084], ["O", 0.2927, 0.0086, 0.3799], ["Al", 0.0986, 0.7819, 0.5713], ["Pr", 0.0552, 0.5706, 0.0219], ["O", 0.1727, 0.3584, 0.7737], ["O", 0.5549, 0.7704, 0.91], ["O", 0.0446, 0.0371, 0.3012], ["O", 0.6928, 0.7437, 0.0951], ["O", 0.3635, 0.752, 0.766], ["Al", 0.5576, 0.5886, 0.302], ["O", 0.4659, 0.6667, 0.2071], ["Al", 0.5852, 0.7876, 0.4893], ["Al", 0.0558, 0.2764, 0.7011], ["Pr", 0.8514, 0.46, 0.5921], ["Pr", 0.2794, 0.4027, 0.226], ["O", 0.5893, 0.1136, 0.6009], ["Al", 0.5158, 0.7082, 0.0577], ["Al", 0.6562, 0.4512, 0.0332], ["Al", 0.8816, 0.6923, 0.4184], ["Al", 0.1895, 0.0957, 0.2954], ["Pr", 0.5122, 0.0446, 0.4071], ["Al", 0.1338, 0.5176, 0.7381], ["O", 0.2155, 0.2164, 0.2011], ["O", 0.1596, 0.1842, 0.4397], ["Al", 0.4609, 0.1124, 0.695], ["Al", 0.6491, 0.3637, 0.292], ["Al", 0.8431, 0.5844, 0.8621], ["O", 0.2806, 0.1801, 0.9482], ["O", 0.8955, 0.9123, 0.1642], ["Al", 0.3059, 0.6613, 0.2103], ["Pr", 0.8562, 0.1594, 0.3154], ["Al", 0.5872, 0.9891, 0.0949], ["O", 0.4645, 0.2369, 0.796], ["O", 0.7934, 0.1185, 0.1137], ["O", 0.234, 0.0149, 0.1427], ["Al", 0.7228, 0.7309, 0.683], ["O", 0.1412, 0.6197, 0.6115], ["Al", 0.1855, 0.1361, 0.068], ["O", 0.9197, 0.9629, 0.9101], ["O", 0.2934, 0.5903, 0.3486], ["Al", 0.787, 0.6166, 0.1593], ["O", 0.0202, 0.8513, 0.7024], ["O", 0.2959, 0.3772, 0.4498], ["O", 0.0145, 0.7778, 0.4301], ["Al", 0.2038, 0.0794, 0.5455], ["Al", 0.9363, 0.4399, 0.2986], ["O", 0.7164, 0.1443, 0.872], ["Al", 0.7603, 0.8527, 0.2049], ["Al", 0.7103, 0.7989, 0.9362], ["O", 0.817, 0.716, 0.5603], ["O", 0.6614, 0.9212, 0.501], ["O", 0.7459, 0.5909, 0.7459], ["O", 0.7885, 0.3737, 0.3732], ["Al", 0.9658, 0.2778, 0.0541], ["O", 0.1011, 0.757, 0.9268], ["O", 0.2339, 0.5731, 0.8499], ["Al", 0.701, 0.2102, 0.0276], ["Al", 0.456, 0.6391, 0.6933], ["O", 0.9213, 0.5461, 0.4219], ["O", 0.5116, 0.3501, 0.5883], ["O", 0.3935, 0.5687, 0.5664], ["O", 0.4732, 0.5134, 0.7846], ["Al", 0.3146, 0.8915, 0.1007], ["Al", 0.2627, 0.6212, 0.4981], ["O", 0.64, 0.3638, 0.8952], ["O", 0.0296, 0.129, 0.0452], ["O", 0.734, 0.852, 0.7825], ["O", 0.5693, 0.7337, 0.6414], ["O", 0.8363, 0.0336, 0.6988], ["Al", 0.4315, 0.4312, 0.4886], ["O", 0.2999, 0.8796, 0.9424], ["O", 0.348, 0.0856, 0.5987], ["Al", 0.753, 0.0319, 0.5638], ["O", 0.5097, 0.4477, 0.3461], ["Al", 0.3982, 0.5327, 0.9351], ["O", 0.9868, 0.539, 0.8047], ["O", 0.6183, 0.6564, 0.4193], ["Al", 0.9832, 0.0009, 0.6365], ["O", 0.0968, 0.3548, 0.0097], ["O", 0.2705, 0.8101, 0.2327], ["O", 0.808, 0.7301, 0.2843], ["Al", 0.5496, 0.3696, 0.7561], ["O", 0.648, 0.9646, 0.239], ["Al", 0.773, 0.9993, 0.8418], ["O", 0.8957, 0.9851, 0.4903], ["O", 0.46, 0.8477, 0.4203], ["Al", 0.2296, 0.3301, 0.9183], ["O", 0.7792, 0.1741, 0.5083], ["Al", 0.7752, 0.2814, 0.8207], ["O", 0.2089, 0.5686, 0.1398], ["O", 0.0594, 0.378, 0.5825], ["O", 0.6981, 0.9459, 0.9852], ["O", 0.9106, 0.3076, 0.7451], ["O", 0.9323, 0.3074, 0.2042], ["O", 0.3437, 0.4019, 0.989], ["O", 0.6453, 0.3245, 0.1323], ["Al", 0.1472, 0.3373, 0.455], ["Al", 0.3121, 0.8546, 0.3829], ["Al", 0.255, 0.731, 0.8914], ["Al", 0.9811, 0.8253, 0.8584], ["O", 0.3559, 0.6785, 0.0082], ["Al", 0.4406, 0.1475, 0.9237], ["O", 0.7881, 0.5384, 0.0016], ["O", 0.4722, 0.8861, 0.0996], ["Al", 0.9125, 0.0214, 0.0606], ["O", 0.8367, 0.2946, 0.9728], ["O", 0.0919, 0.404, 0.3306], ["O", 0.2455, 0.7742, 0.4989], ["Al", 0.6418, 0.2529, 0.5413], ["Al", 0.0129, 0.9287, 0.4001], ["O", 0.5373, 0.5526, 0.0131], ["O", 0.0842, 0.1253, 0.6652], ["Al", 0.4373, 0.8645, 0.854], ["O", 0.6962, 0.328, 0.681], ["O", 0.4615, 0.0153, 0.822]]}, "run_times": ["r²SCAN and HSE06 on the channel's crystal in our DFT code (4 atoms): 11 s on 16 vCPUs (Intel Xeon).", "melt and quench of the insulator on the channel with PET-MAD, 10 runs (302 atoms): 837 to 2,326 s each on 16 vCPUs (AMD EPYC, Intel Xeon).", "r²SCAN relaxation of the stack in our DFT code, 10 runs (392 atoms): 402 to 1,560 s each on 16 vCPUs (AMD EPYC, Intel Xeon).", "melt, quench and vibrations of the glass with PET-MAD, on its energy's gradient, 6 runs (120 atoms): 4,096 to 5,014 s each on 4 vCPUs (AMD EPYC).", "r²SCAN relaxation of the glass in our DFT code, 6 runs (120 atoms): 87 to 189 s each on 16 vCPUs (AMD EPYC, Intel Xeon).", "levels of the glass in our DFT code, once with HSE06 and twice with dielectric-dependent PBE0, 6 runs (120 atoms): 158 to 333 s each on 16 vCPUs (AMD EPYC, Intel Xeon)."]}